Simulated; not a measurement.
{"formula": "Ba2Ti2F11", "space_group": "P3_221", "property": "electric field gradients and quadrupole couplings", "method": {"name": "r²SCAN+U (U = 1.4 eV on Ti)", "program": "dft", "known_error": "In our tests on 74 crystals, none a known magnet or with a U, 83 quadrupole couplings lay typically 10% from the measured ones, but small ones can be far off, and in four salts with nearly degenerate d orbitals Fe's Mössbauer splittings were mostly 1.6 to 3 times too large."}, "notes": ["The gradients are for atoms at rest. Vzz is the tensor's principal value of largest size. A coupling is the size of eQVzz/h, for the isotope's tabulated quadrupole moment Q (Stone, IAEA, INDC(NDS)-0833, 2021). A site's number counts its element's sites in the structure's order.", "The gradients are those of the magnetic state, whose order, uneven filling of the orbitals or slight distortion can give a site a gradient or an asymmetry that the structure's symmetry forbids. Where it makes a site's atoms differ, the largest is given. An NQR line leaves out the hyperfine field of that order, which would split it.", "The remaining notes are on the crystal's structure and ground state.", "In our tests on five chlorides and bromides, the gap in r²SCAN with a U was up to 1.5 eV too narrow. We have tested no fluoride, whose gap may be several eV too narrow.", "r²SCAN+U can choose the wrong magnetic order, or give one to a crystal that really has none.", "A U can give moments to a compound with one d electron that really has none, as it does the metal SrVO₃, and VO₂, whose ions really pair."], "caution": "Some of these results are doubtful; see the notes after them.", "values": {"sites": {"Ba1": {"Vzz_1e21_V_per_m2": 5.33, "asymmetry": 0.27, "isotope": "137Ba", "quadrupole_coupling_size_MHz": 30.4, "highest_NQR_line_MHz": 15.4}, "Ba2": {"Vzz_1e21_V_per_m2": -3.06, "asymmetry": 0.39, "isotope": "137Ba", "quadrupole_coupling_size_MHz": 17.5, "highest_NQR_line_MHz": 8.95}, "Ti": {"Vzz_1e21_V_per_m2": -3.02, "asymmetry": 0.96, "Vzz_axis": "at right angles to c", "isotope": "49Ti", "quadrupole_coupling_size_MHz": 18.0, "highest_NQR_line_MHz": 3.49}, "F1": {"Vzz_1e21_V_per_m2": 6.96, "asymmetry": 0.5}, "F2": {"Vzz_1e21_V_per_m2": 5.61, "asymmetry": 0.57}, "F3": {"Vzz_1e21_V_per_m2": -5.46, "asymmetry": 0.98}, "F4": {"Vzz_1e21_V_per_m2": 6.0, "asymmetry": 0.74}, "F5": {"Vzz_1e21_V_per_m2": 5.23, "asymmetry": 0.41}, "F6": {"Vzz_1e21_V_per_m2": 6.01, "asymmetry": 0.41}}}, "structure": {"cell": {"a": 7.178, "c": 14.833}, "sites": [["Ba", "3a", 0.1929, 0, "2/3"], ["Ba", "3b", 0.4561, 0, "1/6"], ["Ti", "6c", 0.1713, 0.3926, 0.0971], ["F", "3a", 0.7636, 0, "2/3"], ["F", "6c", 0.0129, 0.781, 0.1551], ["F", "6c", 0.0522, 0.494, 0.011], ["F", "6c", 0.1234, 0.2736, 0.5652], ["F", "6c", 0.1674, 0.5303, 0.2041], ["F", "6c", 0.2294, 0.5674, 0.407]], "relaxed_in": "r²SCAN+U (U = 1.4 eV on Ti)", "starting_structure": "a calculated one from the Alexandria database"}, "ground_state": {"method": "r²SCAN+U", "program": "dft", "energy_above_hull_meV_per_atom": 61, "magnetic_order": "ferromagnetic", "kind_of_order_is_decided_in_this_method": false}, "notes_on_the_results": {"notes": ["Where the asymmetry is near 1, Vzz's sign and axis say little.", "The remaining notes are on the crystal's structure and ground state.", "The magnetic order is undecided, since the lowest states are too close to rank with confidence.", "The electrons with a U may settle in several states, and this is the lowest that a search found in this cell."]}, "run_times": {"this_property": ["r²SCAN+U single point with electric field gradients (45 atoms, 72 k-points, spin-polarised): 84 s on 16 vCPUs (AMD EPYC)."]}}